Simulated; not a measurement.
{"formula": "Ba2Pd6AlSn", "space_group": "C2/m", "property": "Mössbauer parameters", "of": {"nucleus": "119Sn"}, "method": {"name": "r²SCAN", "program": "dft", "known_error": "In our tests its isomer shifts missed 27 measured ones by 0.12 mm/s on average, and its splittings were typically a quarter off, and too large for tin(II)."}, "notes": ["The parameters are for atoms at rest. Velocities are for the γ ray of 23.87 keV. The splitting has the sign of eQVzz, for the excited level's tabulated quadrupole moment Q of −132 mb (Stone, IAEA, INDC(NDS)-0833, 2021).", "The isomer shift is against CaSnO₃ or SnO₂, from the density at the nucleus by a straight line that is fitted to the measured shifts of 27 sites. How well it ranks similar crystals hasn't been tested.", "Spin–orbit coupling is left out, which can move the gradients at and beside Sn. In our tests it moved some heavy elements' by next to nothing, and Bi's in Bi₂Se₃ by over half."], "structure": {"cell": {"a": 12.412, "b": 5.767, "c": 8.47, "beta": 130.64}, "sites": [["Ba", "4i", 0.2537, 0, 0.7039], ["Pd", "4i", 0.2459, 0, 0.1145], ["Pd", "8j", 0.0293, 0.244, 0.7853], ["Al", "2a", 0, 0, 0], ["Sn", "2d", 0, 0.5, 0.5]], "relaxed_in": "r²SCAN", "starting_structure": "a calculated one from the Alexandria database"}, "values": {"sites": {"Sn": {"isomer_shift_mm_per_s": 1.73, "quadrupole_splitting_mm_per_s": 1.6, "Vzz_1e21_V_per_m2": -19.1, "asymmetry": 0.23, "Vzz_axis": "at 39° to its shortest bond (to Pd)"}}}, "ground_state": {"method": "r²SCAN", "program": "dft", "energy_above_hull_meV_per_atom": 92, "magnetic_order": "none"}, "notes_on_the_results": {"notes": ["By Löwdin's projections, Sn's valence shell holds 1.34 s and 2.82 p electrons, of which the p orbital along the axis of Vzz holds 1.07 electrons, and the two across it 0.88 each on average. These counts move charge from anions to cations, so they compare only between sites with like neighbours, and to about 0.03 electron. In our tests an imbalance of under 0.2 electron followed the gradient poorly. In a few test crystals an s electron was worth about +3.6 mm/s of shift, and a p electron −0.4."]}, "run_times": {"this_property": ["r²SCAN single point with electric field gradients, 2 runs (10 atoms): 24 s (864 k-points) and 46 s (1,792 k-points) on 16 vCPUs (Intel Xeon).", "r²SCAN single point (10 atoms, 384 k-points): 14 s on 16 vCPUs (AMD EPYC).", "Together these used 22 vCPU-minutes."]}}